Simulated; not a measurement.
{"formula": "WS2", "space_group": "P6_3/mmc", "property": "Seebeck coefficient against doping and temperature", "of": {"carriers": "electrons"}, "method": {"name": "Boltzmann equation at a constant relaxation time, on HSE06's bands with spin–orbit coupling, as our own script fitted them to its levels and r²SCAN's", "program": "The DFT code and BoltzTraP2 26.3.1", "known_error": "In our only tests with gaps over 1 eV in r²SCAN, on three oxides and TiCoSb, whose gaps reach 2.2 eV, it fell short of all 14 measured coefficients, typically by a third. Our checks add no k-points between the lines that a note describes, so a value can occasionally be off by several times what they show, above all where many bands cross near an edge, as in a supercell."}, "notes": ["Each mass is that of one parabolic band with as many electrons and the same conductivity or Seebeck coefficient.", "The values without an axis are for grains of all orientations side by side.", "While one sign of carrier conducts, the coefficient depends on how the relaxation time changes with energy, and not on its length. The second set of values has scattering in proportion to the density of states, which in doped crystals missed measurements by more, nearly always falling short, and sometimes had the wrong sign.", "Doping only moves the Fermi level in the static crystal's bands, which is crude at 10²¹ per cm³. Phonon drag and polarons are left out, and whether the crystal can be so doped or so heated isn't calculated.", "The remaining notes are on the crystal's structure and ground state.", "The gap in r²SCAN+rVV10 is typically 20 to 30% too narrow, by our tests."], "structure": {"cell": {"a": 3.17, "c": 12.492}, "sites": [["W", "2c", "1/3", "2/3", 0.25], ["S", "4f", "1/3", "2/3", 0.6249]], "relaxed_in": "r²SCAN+rVV10", "starting_structure": "a measured one from the Crystallography Open Database"}, "values": {"net_doping_per_cm3": [1e+18, 1e+19, 1e+20, 1e+21], "seebeck_coefficient_microvolt_per_K": {"300 K": [-575, -379, -197, -76], "600 K": [-689, -491, -298, -127], "900 K": [-743, -545, -348, -162]}, "seebeck_coefficient_with_scattering_by_density_of_states_microvolt_per_K": {"300 K": [-511, -315, -134, -46], "600 K": [-613, -415, -224, -80], "900 K": [-673, -477, -282, -112]}, "seebeck_coefficient_by_axis_microvolt_per_K": {"a": {"300 K": [-580, -384, -204, -82], "600 K": [-700, -502, -308, -135], "900 K": [-753, -555, -358, -169]}, "c": {"300 K": [-564, -367, -183, -57], "600 K": [-660, -462, -269, -99], "900 K": [-711, -513, -317, -134]}}, "conductivity_over_relaxation_time_1e18_per_ohm_m_s": {"300 K": [0.051, 0.51, 5.0, 49], "600 K": [0.049, 0.49, 4.8, 46], "900 K": [0.045, 0.45, 4.5, 42]}, "conductivity_over_relaxation_time_by_axis_1e18_per_ohm_m_s": {"a": {"300 K": [0.052, 0.52, 5.2, 56], "600 K": [0.053, 0.53, 5.3, 54], "900 K": [0.052, 0.52, 5.2, 51]}, "c": {"300 K": [0.049, 0.49, 4.7, 34], "600 K": [0.04, 0.4, 3.8, 30], "900 K": [0.032, 0.32, 3.1, 26]}}, "undoped_seebeck_coefficient_microvolt_per_K": {"900 K": -98}, "undoped_seebeck_coefficient_with_scattering_by_density_of_states_microvolt_per_K": {"900 K": 661}, "undoped_seebeck_coefficient_by_axis_microvolt_per_K": {"a": {"900 K": -143}, "c": {"900 K": null}}, "undoped_conductivity_over_relaxation_time_1e18_per_ohm_m_s": {"900 K": 0.00086}, "undoped_conductivity_over_relaxation_time_by_axis_1e18_per_ohm_m_s": {"a": {"900 K": 0.00095}, "c": {"900 K": 0.00068}}, "undoped_carriers_of_each_sign_per_cm3": {"900 K": 9600000000000000.0}, "fermi_level_above_the_conduction_band_bottom_eV": {"300 K": [-0.11, -0.04, 0.03, 0.16], "600 K": [-0.27, -0.15, -0.03, 0.14], "900 K": [-0.47, -0.29, -0.11, 0.11]}, "conductivity_mass_in_electron_masses": {"300 K": [0.55, 0.55, 0.56, 0.58], "600 K": [0.58, 0.58, 0.58, 0.62], "900 K": [0.62, 0.62, 0.63, 0.67]}, "seebeck_mass_in_electron_masses": {"300 K": [1.9, 1.9, 2.0, 2.6], "600 K": [2.3, 2.3, 2.3, 2.4], "900 K": [2.3, 2.3, 2.3, 2.3]}, "highest_power_factor_over_relaxation_time_1e10_W_per_m_K2_s": {"300 K": 30, "600 K": 75, "900 K": 110}, "doping_at_that_power_factor_per_cm3": {"300 K": 7e+20, "600 K": 8e+20, "900 K": 1e+21}, "seebeck_coefficient_at_that_power_factor_microvolt_per_K": {"300 K": -97, "600 K": -145, "900 K": -165}, "with_a_coefficient_of_at_least_100_microvolt_per_K": {"highest_power_factor_over_relaxation_time_1e10_W_per_m_K2_s": {"300 K": 30}, "doping_at_that_power_factor_per_cm3": {"300 K": 6e+20}, "seebeck_coefficient_at_that_power_factor_microvolt_per_K": {"300 K": -101}}, "gap_of_these_bands_eV": 1.51}, "ground_state": {"method": "r²SCAN+rVV10", "program": "dft", "energy_above_hull_meV_per_atom": 0, "magnetic_order": "none"}, "notes_on_the_results": {"notes": ["The bands are r²SCAN's, corrected by a fit to HSE06's own levels at 50 k-points. Near the edges the fit misses a point that is left out of it by about 4 meV, on average.", "The bands have a gap of 1.51 eV, against a gap of 1.11 eV in r²SCAN with spin–orbit coupling.", "The sums count the calculated bands' states within 1.2 eV of the band edges, with BoltzTraP2's limit on the Fermi function's argument (fd._FD_XMAX) set to 60. For the second set, our script finds the mean squared velocity at each energy in bins of 0.005 meV, on up to eight randomly shifted k-meshes.", "BoltzTraP2 interpolated the bands from 351 k-points that symmetry leaves distinct, and misses further points near the edges by about 1 meV. The crystal's lattice planes lie up to 12.5 Å apart, so each k-point near a band edge was put on a line of 12 across the zone, at right angles to those planes. As a check, the sums were repeated with lines of half as many, and with a Fourier series that is smoother from one line to the next, each time with other random shifts. That changes the given tables of Seebeck coefficients and conductivities by 4% or less, with a coefficient's size taken as at least 86 μV/K and at most 500. Any that it changes by over 5%, or doesn't give, is null, as is an axis's coefficient wherever its conductivity is. So is any mass or power factor that rests on one, or itself changes by over 10%, or whose best doping isn't settled.", "The undoped values hang on the gap, and the coefficient above all on the assumption that electrons and holes have the same relaxation time. At 900 K the two sets disagree even in its sign, so the bands alone don't settle it. At 900 K they hold only for a perfect crystal, since a real one's defects can outnumber so few carriers. At 300 and 600 K so few carriers cross the gap that they aren't given.", "The highest power factor is sought among the dopings of 10¹⁷ to 10²¹ per cm³ that give the coefficient the carriers' own sign, and leave the Fermi level within 0.5 eV of the gap. At 300 K its coefficient is under 100 μV/K in size, so the carriers' own conduction of heat would leave a poor thermoelectric."]}, "run_times": {"this_property": ["r²SCAN single point, 2 runs (6 atoms): 3 s (98 k-points) and 3 s (432 k-points) on 4 vCPUs (AMD EPYC).", "r²SCAN single point with band energies, 3 runs (6 atoms, 98 k-points): from 2 s (bands at 21 k-points) to 6 s (bands at 79 k-points) on 4 vCPUs (AMD EPYC), summing to 11 s.", "r²SCAN+SOC single point with band energies, 4 runs (6 atoms, 98 k-points): from 24 s (bands at 24 k-points) to 37 s (bands at 16 k-points) on 4 vCPUs, summing to 2.2 min.", "r²SCAN+SOC single point with band energies, 2 runs (6 atoms, 98 k-points): 19 s (bands at 98 k-points) and 63 s (bands at 213 k-points) on 16 vCPUs.", "Gaussian-process model of a hybrid's correction to the bands, 3 runs: 2 s each on 4 vCPUs (AMD EPYC), summing to 6 s.", "HSE06+SOC single point with band energies, 2 runs (6 atoms, 98 k-points, light settings): 3.1 min (bands at 19 k-points) and 5.0 min (bands at 15 k-points) on 16 vCPUs (AMD EPYC).", "BoltzTraP2, band interpolation and Boltzmann transport, 3 runs (6 atoms, 6 bands): from 14 s (258 irreducible k-points) to 19 s (351 irreducible k-points) on 4 vCPUs (AMD EPYC), summing to 50 s.", "Together these used 2.8 vCPU-hours."]}}